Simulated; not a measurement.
{"material": "amorphous B₀.₆Ta₀.₄O₁.₉ on GaN", "family": "amorphous insulators on GaN and silicon carbide", "design": {"channel": "GaN", "host": "B", "guest": "Ta", "share": 0.4, "nitrogen": 0}, "what": "band alignment of amorphous B₀.₆Ta₀.₄O₁.₉ on GaN(0001)", "method": "The line-up is the mean of 10 stacks in r²SCAN, and the insulator's edges are the median of 6 vibrating cells in dielectric-dependent PBE0. All were quenched with the learned potential PET-MAD. The channel's edges are HSE06's, with spin–orbit coupling. The code is our DFT code, but for the channel's lattice and spin–orbit shift and the permittivity, which are VASP's. The interfaces are abrupt, with no interlayer. A stack has a gap if r²SCAN gives it over 0.3 eV at its one k-point. The others are averaged in, and the barriers are unsound if they are the majority. The optical permittivity is from r²SCAN in VASP.", "check_against_measurements": {"summary": "Barriers for holes were compared with 18 photoemission values from three groups, mostly of simple oxides on GaN. A change of insulator within one group's values was 0.63 eV off, against 1.03 eV for predicting no change, but among the metal oxides alone it was hardly better than predicting no change. Barriers for electrons failed the same check (1.6 eV off, no better than no change), and oxynitrides, the interface's own dipole and the other properties are unchecked.", "properties": {"barrier for holes": {"bar": "missed, with an error in a change of 0.63 eV, where 0.5 was allowed and predicting no change gives 1.03", "least_change_taken_as_resolved": "0.65 eV"}}, "failed": {"barrier for electrons": "an error in a change of 1.63 eV, against a bar of 0.50 and 1.60 for predicting no change"}}, "known_limit": "Against 12 measured cases on GaN and SiC, ten of this method's conduction edges were within about 0.8 eV, as often high as low. MgO's was about 3 eV too low, and that of an oxide of Al and Ti 1.5 eV too high. So a change in the barrier for electrons between insulators was no better than predicting none.", "caveats": ["By our own rule, a cell is partly crystallised if its cations' strongest Bragg peak is over half a perfect crystal's. Glassy ones have 0.15 to 0.4 of it, and some lie between.", "The hybrid's gaps of these glasses can miss those of real films by about 2 eV either way. Silica's is 9.9 eV against a measured 8.9 (Afanas'ev and Stesmans, 2000), and MgO's barriers on GaN are 2.3 eV for holes and 0.1 for electrons, against a measured 1.2 and 2.8 (Supardan and colleagues, 2019)."], "percent_of_stacks_with_a_gap": 100.0, "channel_gap_ev": 3.154, "values": {"electron_barrier_ev": 1.867, "hole_barrier_ev": 1.749, "insulator_gap_ev": 6.77, "density_g_cm3": 4.281, "optical_permittivity": 2.887}, "standard_errors_of_sampling": {"electron_barrier_ev": 0.218, "hole_barrier_ev": 0.215, "insulator_gap_ev": 0.166, "density_g_cm3": 0.07, "optical_permittivity": 0.075}, "partly_crystallised_but_counted_with_the_rest": {"stacks": "0 of 10", "cells_of_the_glass": "0 of 6"}, "definitions": "The barrier for holes is the channel's valence edge less the insulator's, and that for electrons is the insulator's conduction edge less the channel's. By our own rule, the glass's valence edge passes over one filled level for every 20 anions, which in oxides usually puts it 0.2 to 0.7 eV under the highest, and with nitrogen can put it further. Its conduction edge passes over up to as many empty levels that are spread over fewer than ten atoms.", "run_times": ["r²SCAN and HSE06 on the channel's crystal in our DFT code (4 atoms): 11 s on 16 vCPUs (Intel Xeon).", "melt, quench and vibrations of the glass with PET-MAD, 6 runs (116 atoms): 1,143 to 2,749 s each on 4 vCPUs (AMD EPYC, Intel Xeon).", "r²SCAN relaxation of the glass in our DFT code, 6 runs (116 atoms): 215 to 746 s each on 16 vCPUs (AMD EPYC, Intel Xeon).", "levels of the glass in our DFT code, once with HSE06 and twice with dielectric-dependent PBE0, 6 runs (116 atoms): 225 to 488 s each on 16 vCPUs (AMD EPYC, Intel Xeon).", "melt and quench of the insulator on the channel with PET-MAD, 10 runs (293 atoms): 819 to 2,374 s each on 16 vCPUs (AMD EPYC, Intel Xeon).", "r²SCAN relaxation of the stack in our DFT code, 10 runs (383 atoms): 414 to 1,333 s each on 16 vCPUs (AMD EPYC, Intel Xeon)."]}